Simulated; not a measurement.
{"material": "amorphous SiO₂/largely crystalline HfO₂ with an oxide layer of 50% Ba and 50% Sc", "family": "dipole layers between amorphous silica and largely crystalline hafnia", "design": {"dopant": "Sc", "codopant": "Ba", "share": 50}, "added_cations_1e14_per_cm2": {"Ba": 3.63, "Sc": 3.63}, "method": "Learned potentials made this structure. NEP89 quenched the two films, and PET-MAD relaxed them, and then, with every mass set to 25 u, melted the middle of the stack at 5000 K, held it at 3200 K for 4.5 ps, cooled it to 1400 K in 9 ps and then to 100 K, and relaxed it. r²SCAN at 500 eV (PAW, Γ point, dipole correction) then relaxed it for up to 12 steps, towards 0.12 eV/Å. Atoms tagged 0 stayed where the potentials put them, and those tagged 2 moved as one body. The undoped stacks' and crystalline oxides' values were calculated beforehand in the DFT code, with the same PAW files. A threshold shift is the vacuum step of a blank, which is the same stack with a layer of HfO₂, less this stack's.", "check_against_measurements": "This method missed its check: for six elements, differences between mean shifts were 0.32 V off, where 0.25 was allowed and predicting no change gives 0.44. That supports a large change's direction, and not its size. The other quantities are unchecked. No measured shift was compared for Ba. Measured with Sc alone, in other stacks: −0.05 V for a whole film of its oxide, with fixed charge taken out (Adachi et al., ECS Transactions 11(4), 157, 2007).", "limits": "There is no silicon channel, gate metal or fixed charge, and the layer was put at the interface by hand. The potentials have no explicit long-range electrostatics. PET-MAD's energies favour large dipoles more than r²SCAN's do, so it probably exaggerates differences between layers. The slab's free faces can set its gap. The melt's height is fixed by an assumed volume for each oxide, which the added thickness mostly repeats.", "note": "This is one small glass. Its step scatters from glass to glass by 0.6 to 1.2 V, depending on the layer, so only the mean of many is a prediction. A state's shares are as the DFT code divides it among the atoms, and another division would give other shares.", "zero_of_the_shifts": "The blank only adds HfO₂ to HfO₂, which should shift nothing, yet its vacuum step lies 0.26 ± 0.05 V from that of the stack with no layer, for an unknown cause. So the zero of these shifts is unsure by about that much, and those from the blank were mostly more negative than the measured ones.", "threshold_shift_of_all_cells_V": {"mean": -0.88, "standard_error": 0.081, "cells": 128, "mean_from_the_stack_with_no_layer": -0.615}, "r2SCAN": {"vacuum_step_hafnia_less_silica_eV": -0.115, "slab_gap_eV": 4.163, "highest_filled_state_shares": {"Si": 0.05, "O": 0.94, "Hf": 0.0, "Sc": 0.0, "Ba": 0.01}, "lowest_empty_state_shares": {"Si": 0.01, "O": 0.38, "Hf": 0.23, "Sc": 0.37, "Ba": 0.01}, "threshold_shift_V": -0.281, "largest_force_left_eV_per_angstrom": 0.112, "dopants": {"Ba": {"effective_coordination_number": 6.27, "oxygen_bond_angstrom": 2.783, "share_of_its_oxygens_on_Si": 0.65, "share_of_its_oxygens_on_Hf": 0.42}, "Sc": {"effective_coordination_number": 5.59, "oxygen_bond_angstrom": 2.098, "share_of_its_oxygens_on_Si": 0.27, "share_of_its_oxygens_on_Hf": 0.82}}, "Si_O_Si_bridges": 43, "oxygens_on_one_Si": 10, "O_O_bonds": 0}, "structure_from_the_learned_potentials": {"cell_angstrom": [10.5, 10.5, 30.0], "elements": "Si O O Si Si Si Si O O Si Si O Si O O O O O O Si O O Si O O O O Si O Si O Si O O O O O O Si O O O Si O Si O Si Si O Si O Si Si O O Si O O O O O O O Si O Si O O O O O O O O O O Hf O O O O O O Hf Hf O Hf Hf Hf Hf O Hf O O Hf Hf Hf O O O O O O Hf Hf O O O O O O O Hf O O Hf O O O O O Hf O Hf O O O O O O O Hf O Hf O Hf Hf O O O Hf O Hf Hf Sc O O O Ba O O Ba Sc O O Ba Sc O O O Ba Sc", "tags": "111001111100101010001101100110101000101010111000011100101001101101110101111211211211111112111211211121221121112122111221211122121221121121112211111111111111111111", "positions_angstrom": [[0.325, 0.508, 13.503], [4.738, 4.42, 10.6], [3.266, 8.044, 11.469], [3.596, 3.694, 6.491], [5.059, 10.08, 8.311], [7.507, 4.285, 14.031], [2.951, 4.215, 13.951], [10.294, 10.146, 12.184], [9.064, 4.334, 13.428], [1.811, 7.3, 11.386], [6.963, 6.134, 8.079], [6.933, 4.547, 8.369], [0.429, 9.849, 10.713], [4.485, 0.013, 5.101], [8.116, 8.062, 11.503], [4.47, 0.942, 7.615], [1.707, 0.319, 10.544], [0.477, 1.61, 7.758], [4.698, 9.013, 7.163], [1.615, 8.083, 6.95], [3.818, 5.102, 12.881], [10.205, 5.768, 9.228], [4.222, 6.594, 6.444], [0.19, 4.144, 11.341], [7.944, 3.32, 10.753], [10.227, 4.294, 7.1], [6.672, 10.283, 8.478], [4.39, 9.064, 12.014], [6.314, 4.18, 12.933], [5.058, 1.201, 6.098], [7.406, 5.582, 15.04], [3.952, 9.093, 5.7], [9.904, 10.388, 9.576], [4.401, 7.62, 5.163], [2.312, 8.982, 5.741], [0.42, 6.954, 6.878], [1.195, 7.07, 12.825], [8.428, 6.353, 7.376], [4.456, 3.248, 9.507], [5.656, 6.439, 7.186], [0.838, 8.315, 10.533], [4.059, 3.789, 8.039], [3.258, 0.618, 10.41], [3.384, 2.173, 10.088], [7.276, 3.258, 9.338], [4.502, 2.638, 5.647], [7.608, 0.792, 7.579], [0.862, 3.185, 7.575], [8.03, 2.126, 8.45], [6.737, 7.578, 10.936], [9.888, 0.022, 14.714], [0.806, 4.889, 10.042], [9.959, 5.845, 7.617], [2.048, 3.235, 6.475], [5.927, 6.442, 11.82], [10.395, 0.1, 8.012], [6.787, 7.067, 9.396], [1.39, 3.783, 9.002], [3.802, 5.15, 5.843], [4.01, 0.22, 11.806], [4.444, 9.108, 13.597], [8.996, 0.065, 7.15], [1.29, 4.162, 13.71], [5.214, 5.013, 12.034], [0.916, 9.347, 7.751], [10.476, 3.669, 12.859], [5.839, 2.426, 9.502], [3.998, 9.987, 9.506], [6.688, 1.162, 6.263], [1.957, 5.924, 10.521], [2.917, 7.122, 7.359], [7.862, 8.342, 15.801], [4.183, 0.592, 20.864], [4.22, 3.16, 20.437], [2.278, 8.939, 18.034], [6.766, 0.206, 24.899], [6.567, 7.089, 16.582], [10.362, 2.057, 13.081], [8.696, 5.982, 23.259], [7.972, 10.148, 19.559], [8.94, 5.215, 20.269], [9.96, 3.942, 22.518], [3.447, 2.7, 14.081], [6.356, 1.262, 15.767], [8.688, 7.018, 19.229], [3.098, 5.05, 15.333], [1.305, 10.41, 18.99], [4.544, 2.038, 18.766], [0.12, 2.301, 21.496], [5.294, 5.782, 23.769], [9.172, 7.623, 21.131], [5.539, 2.246, 21.9], [5.612, 0.281, 18.243], [3.607, 9.374, 23.727], [6.019, 10.092, 20.157], [10.312, 5.824, 21.831], [7.633, 7.56, 22.553], [3.8, 5.878, 19.298], [10.429, 0.378, 17.671], [6.24, 2.567, 17.459], [6.679, 4.784, 24.743], [1.155, 3.731, 20.339], [0.399, 7.483, 23.023], [5.526, 9.825, 23.709], [2.232, 7.381, 19.362], [6.514, 8.374, 21.079], [7.44, 2.649, 22.809], [6.108, 6.089, 21.904], [5.692, 5.266, 17.038], [3.422, 7.531, 21.269], [2.018, 2.445, 22.644], [0.962, 8.804, 20.262], [2.771, 0.517, 22.471], [6.092, 7.853, 23.879], [0.151, 7.892, 15.654], [5.23, 6.99, 20.247], [6.429, 1.862, 20.014], [6.412, 0.238, 22.092], [4.652, 4.069, 22.746], [4.862, 7.961, 16.471], [3.54, 6.514, 24.271], [2.824, 3.975, 21.664], [3.504, 3.328, 17.652], [9.449, 9.455, 16.413], [8.575, 9.24, 23.17], [9.919, 0.774, 22.614], [2.925, 0.878, 18.269], [8.931, 2.369, 24.848], [0.532, 6.272, 19.454], [1.867, 5.608, 22.236], [4.487, 1.26, 23.295], [10.083, 4.121, 18.913], [4.622, 8.679, 19.318], [8.208, 0.898, 23.73], [6.061, 1.007, 13.835], [10.27, 9.252, 21.965], [8.333, 4.025, 23.944], [7.882, 0.425, 16.711], [1.372, 0.821, 20.792], [9.721, 8.163, 18.029], [2.49, 7.641, 23.027], [1.485, 9.572, 22.775], [7.958, 1.402, 18.613], [3.704, 5.197, 17.279], [7.441, 4.15, 16.842], [0.693, 4.447, 17.304], [9.452, 2.246, 19.898], [8.851, 3.032, 17.669], [9.228, 7.291, 13.514], [5.746, 8.899, 11.139], [4.446, 0.503, 15.892], [7.518, 0.886, 11.648], [4.162, 9.615, 17.5], [7.377, 3.042, 15.084], [2.256, 6.622, 17.389], [1.533, 2.258, 16.225], [4.006, 0.727, 13.915], [8.796, 5.668, 17.634], [1.869, 0.348, 13.899], [6.751, 7.122, 18.681], [2.626, 7.776, 14.805], [0.262, 6.489, 17.092]]}, "structure_after_r2SCAN": {"cell_angstrom": [10.5, 10.5, 30.0], "elements": "Si O O Si Si Si Si O O Si Si O Si O O O O O O Si O O Si O O O O Si O Si O Si O O O O O O Si O O O Si O Si O Si Si O Si O Si Si O O Si O O O O O O O Si O Si O O O O O O O O O O Hf O O O O O O Hf Hf O Hf Hf Hf Hf O Hf O O Hf Hf Hf O O O O O O Hf Hf O O O O O O O Hf O O Hf O O O O O Hf O Hf O O O O O O O Hf O Hf O Hf Hf O O O Hf O Hf Hf Sc O O O Ba O O Ba Sc O O Ba Sc O O O Ba Sc", "tags": "111001111100101010001101100110101000101010111000011100101001101101110101111211211211111112111211211121221121112122111221211122121221121121112211111111111111111111", "positions_angstrom": [[0.38, 0.508, 13.531], [4.789, 4.438, 10.601], [3.29, 8.052, 11.488], [3.596, 3.694, 6.491], [5.059, 10.08, 8.311], [7.579, 4.305, 14.049], [3.027, 4.228, 13.981], [10.337, 10.153, 12.205], [9.139, 4.333, 13.442], [1.832, 7.309, 11.399], [6.963, 6.134, 8.079], [6.933, 4.547, 8.369], [0.46, 9.864, 10.728], [4.485, 0.013, 5.101], [8.15, 8.116, 11.48], [4.47, 0.942, 7.615], [1.734, 0.34, 10.568], [0.477, 1.61, 7.758], [4.698, 9.013, 7.163], [1.615, 8.083, 6.95], [3.888, 5.1, 12.89], [10.206, 5.759, 9.229], [4.222, 6.594, 6.444], [0.239, 4.127, 11.347], [7.965, 3.332, 10.743], [10.227, 4.294, 7.1], [6.672, 10.283, 8.478], [4.421, 9.068, 12.03], [6.393, 4.202, 12.939], [5.058, 1.201, 6.098], [7.481, 5.61, 15.035], [3.952, 9.093, 5.7], [9.934, 10.396, 9.584], [4.401, 7.62, 5.163], [2.312, 8.982, 5.741], [0.42, 6.954, 6.878], [1.218, 7.077, 12.838], [8.428, 6.353, 7.376], [4.475, 3.265, 9.516], [5.656, 6.439, 7.186], [0.875, 8.333, 10.536], [4.059, 3.789, 8.039], [3.286, 0.635, 10.439], [3.413, 2.193, 10.12], [7.285, 3.262, 9.338], [4.502, 2.638, 5.647], [7.608, 0.792, 7.579], [0.862, 3.185, 7.575], [8.03, 2.126, 8.45], [6.772, 7.601, 10.93], [9.938, 0.014, 14.734], [0.82, 4.893, 10.046], [9.959, 5.845, 7.617], [2.048, 3.235, 6.475], [5.982, 6.459, 11.823], [10.395, 0.1, 8.012], [6.801, 7.071, 9.392], [1.39, 3.783, 9.002], [3.802, 5.15, 5.843], [4.045, 0.226, 11.826], [4.509, 9.108, 13.611], [8.996, 0.065, 7.15], [1.374, 4.155, 13.709], [5.28, 5.022, 12.041], [0.916, 9.347, 7.751], [10.552, 3.668, 12.876], [5.851, 2.433, 9.501], [4.01, 10.007, 9.515], [6.688, 1.162, 6.263], [1.966, 5.941, 10.514], [2.917, 7.122, 7.359], [7.902, 8.375, 15.846], [4.247, 0.606, 20.933], [4.252, 3.171, 20.493], [2.36, 8.955, 18.116], [6.815, 0.209, 24.962], [6.61, 7.121, 16.643], [10.434, 2.058, 13.103], [8.745, 5.985, 23.322], [8.052, 10.186, 19.628], [8.995, 5.224, 20.32], [10.009, 3.945, 22.581], [3.537, 2.721, 14.146], [6.424, 1.284, 15.817], [8.75, 7.035, 19.28], [3.146, 5.094, 15.347], [1.378, 10.422, 19.048], [4.61, 2.083, 18.813], [0.175, 2.301, 21.564], [5.343, 5.786, 23.832], [9.224, 7.618, 21.194], [5.583, 2.266, 21.966], [5.688, 0.319, 18.302], [3.656, 9.377, 23.79], [6.082, 10.112, 20.223], [10.354, 5.822, 21.911], [7.682, 7.564, 22.616], [3.866, 5.916, 19.303], [10.542, 0.381, 17.681], [6.298, 2.59, 17.482], [6.728, 4.787, 24.806], [1.203, 3.754, 20.414], [0.448, 7.486, 23.086], [5.575, 9.828, 23.772], [2.254, 7.374, 19.393], [6.598, 8.38, 21.12], [7.489, 2.652, 22.872], [6.13, 6.11, 21.959], [5.743, 5.287, 17.026], [3.452, 7.534, 21.311], [2.067, 2.448, 22.707], [1.0, 8.805, 20.308], [2.82, 0.52, 22.535], [6.141, 7.856, 23.942], [0.177, 7.893, 15.672], [5.269, 7.022, 20.307], [6.482, 1.898, 20.071], [6.461, 0.241, 22.155], [4.701, 4.072, 22.809], [4.901, 7.977, 16.543], [3.589, 6.517, 24.334], [2.875, 3.983, 21.74], [3.594, 3.374, 17.674], [9.502, 9.47, 16.458], [8.624, 9.243, 23.233], [9.968, 0.777, 22.677], [2.993, 0.911, 18.335], [8.98, 2.372, 24.912], [0.552, 6.277, 19.466], [1.916, 5.611, 22.3], [4.536, 1.263, 23.358], [10.142, 4.13, 18.976], [4.702, 8.719, 19.386], [8.258, 0.901, 23.793], [6.127, 1.025, 13.873], [10.324, 9.246, 22.033], [8.382, 4.028, 24.007], [7.955, 0.457, 16.765], [1.428, 0.822, 20.853], [9.778, 8.176, 18.06], [2.539, 7.644, 23.09], [1.534, 9.575, 22.838], [8.005, 1.435, 18.674], [3.76, 5.243, 17.296], [7.497, 4.178, 16.871], [0.725, 4.437, 17.342], [9.531, 2.242, 19.948], [8.878, 3.067, 17.744], [9.238, 7.331, 13.539], [5.763, 8.906, 11.133], [4.518, 0.509, 15.932], [7.558, 0.887, 11.671], [4.225, 9.645, 17.58], [7.45, 3.064, 15.103], [2.269, 6.639, 17.42], [1.612, 2.266, 16.278], [4.081, 0.735, 13.961], [8.83, 5.695, 17.68], [1.926, 0.346, 13.915], [6.8, 7.133, 18.727], [2.656, 7.804, 14.838], [0.279, 6.479, 17.103]]}, "run_times": ["melt and quench of 2 cells with the learned potential PET-MAD, 64 runs (162 atoms): 1,989 to 7,762 s each on 4 vCPUs (AMD EPYC, Intel Xeon).", "r²SCAN relaxation, 128 runs (162 atoms): 109 to 644 s each on 16 vCPUs (AMD EPYC, Intel Xeon).", "HSE06 single point, 4 runs (162 atoms): 524 to 730 s each on 16 vCPUs (AMD EPYC)."]}